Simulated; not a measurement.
{"formula": "Y2CoNiSn4", "space_group": "Pm", "property": "plasma frequency and Fermi velocity", "method": {"name": "r²SCAN", "program": "The DFT code and BoltzTraP2 26.3.1", "known_error": "In our tests on 28 metals, its plasma frequencies missed the measured ones by 13% in the median and were mostly too high, most of all in the magnets Fe and FeSn, at 1.7 and 2.6 times the measured."}, "notes": ["BoltzTraP2 interpolated the bands from 1276 irreducible k-points. The sums over the Fermi surface are at 300 K, without spin–orbit coupling. The plasma frequency is Drude's, unscreened. All electrons are taken to have one mean free path λ, which isn't calculated. Correlations that make electrons heavier are left out.", "These are the figures of the magnetic order that is given, and can change much with that order.", "The remaining notes are on the crystal's structure and ground state.", "r²SCAN puts the magnetic metals Cr, Fe and Co too low in energy beside many of their compounds, so one that has been made can seem unstable, most of all where that element is among its competing phases."], "caution": "The crystal's structure or ground state is in some doubt; see the notes after the results.", "values": {"plasma_frequency_eV": 1.78, "rms_fermi_velocity_1e5_m_per_s": 3.16, "resistivity_times_mean_free_path_1e-16_ohm_m2": 55.7, "lowest_plasma_frequency_eV": 1.3, "highest_plasma_frequency_eV": 2.06, "resistivity_times_mean_free_path_along_best_axis_1e-16_ohm_m2": 46.3, "resistivity_times_mean_free_path_along_worst_axis_1e-16_ohm_m2": 87.9}, "structure": {"cell": {"a": 4.401, "b": 4.35, "c": 9.321, "beta": 98.92}, "sites": [["Y", "1a", 0, 0, 0], ["Y", "1b", 0.3548, 0.5, 0.4653], ["Co", "1a", 0.8647, 0, 0.5835], ["Ni", "1b", 0.4816, 0.5, 0.8829], ["Sn", "1a", 0.4192, 0, 0.7344], ["Sn", "1a", 0.8297, 0, 0.3165], ["Sn", "1b", 0.5195, 0.5, 0.1478], ["Sn", "1b", 0.9297, 0.5, 0.735]], "relaxed_in": "r²SCAN", "starting_structure": "a calculated one from the Open Quantum Materials Database"}, "ground_state": {"method": "r²SCAN", "program": "dft", "energy_above_hull_meV_per_atom": 72, "magnetic_order": "antiferromagnetic"}, "notes_on_the_results": {"notes": ["The plasma frequency is 2.06 eV at 4° from a, 1.88 along b and 1.30 at 4° from the normal to the ab plane, with a root mean square of 1.78. On their own k-mesh, these sums have 0.27 states per eV and atom at the Fermi level.", "The resistivity times λ is 46.3 × 10⁻¹⁶ Ω m² at 3° from the normal to the bc plane, 47.9 along b and 87.9 at 3° from c, with a harmonic mean of 55.7.", "The remaining notes are on the crystal's structure and ground state.", "The crystal's relaxation began in space group Amm2 with 8 atoms in the primitive cell, and didn't keep that symmetry.", "Only some starts reach its moments, and DFT often gives such a metal moments that the real one lacks, so this one's may not be real."]}, "run_times": {"this_property": ["r²SCAN single point with band energies, 9 runs (16 atoms, 288 k-points, spin-polarised): from 1.8 min (bands at 74 k-points) to 4.4 min (bands at 320 k-points) on 16 vCPUs (AMD EPYC), summing to 27 min.", "BoltzTraP2, band interpolation and Boltzmann transport, 4 runs (16 atoms, 12 bands): from 3 s (74 irreducible k-points) to 10 s (1,276 irreducible k-points) on 4 vCPUs, summing to 22 s.", "Together these used 7.2 vCPU-hours."]}}